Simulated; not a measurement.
{"formula": "Ho6NpO12", "space_group": "R-3", "property": "refractive index and optical absorption", "method": {"name": "r²SCAN by independent particles, moved to HSE06's gap, without excitons, local fields, phonons or spin–orbit coupling", "program": "our DFT code", "known_error": "We have no test on magnets or with 4f electrons held in the core, and in our tests on 54 other crystals with direct gaps over 1.2 eV, it missed the refractive index measured below the gap by 3% on average."}, "notes": ["Spin–orbit coupling, which is left out, splits a partly filled f shell, and may change the gap and this spectrum markedly.", "The onsets share the error of HSE06's gap. We have no test on such magnets, and in our tests on four magnetic dioxides of actinides HSE06 missed the measured gap by 0.3 eV on average.", "Coordinates of k are in the reciprocal axes of the conventional cell.", "The remaining notes are on the crystal's structure and ground state.", "Ho is calculated as trivalent, with its 4f electrons held in the core, so their moment and levels are left out. Its PAW file is pslibrary's, regenerated with an added f projector that was set by agreement with VASP.", "A partly filled 5f shell has several states in r²SCAN, and a calculation can end in one that is up to 0.1 eV per atom above the lowest, with another gap and another ranking of the magnetic orders.", "The ground state's moments on neptunium are the spins alone, without the orbital moments that spin–orbit coupling brings. The real moments on neptunium, and their order, may be quite different, or they may vanish.", "r²SCAN puts the filled 5f levels of neptunium too high and the empty ones too low, so the real gap may be much wider than r²SCAN's, as it was by 1.5 to 2 eV in our tests of three dioxides.", "With spin–orbit coupling a gap in r²SCAN is usually too narrow, so it needn't be nearer the real one than the gap without.", "The ground state's values with spin–orbit coupling are our DFT code's without it, plus the changes that VASP finds in r²SCAN, since our DFT code can't add it with our PAW files that hold 4f electrons in the core.", "r²SCAN can choose the wrong magnetic order, or give one to a crystal that really has none."], "caution": "The crystal's structure or ground state is in some doubt; see the notes after the results.", "structure": {"cell": {"a": 9.849, "c": 9.303}, "sites": [["Ho", "18f", 0.0381, 0.2517, 0.6411], ["Np", "3a", 0, 0, 0], ["O", "18f", 0.0308, 0.2206, 0.3981], ["O", "18f", 0.0367, 0.1961, 0.8866]], "relaxed_in": "r²SCAN", "starting_structure": "a calculated one from the Alexandria database"}, "values": {"refractive_index_at_long_wavelengths": 1.98, "electronic_permittivity": 3.94, "refractive_index_at_589_nm": 2.02, "refractive_index_at_589_nm_by_polarisation": {"across c": 2.04, "along c": 1.99}, "birefringence_at_long_wavelengths": 0.052, "birefringence_at_589_nm": 0.056, "abbe_number": 35, "onset_of_direct_absorption_at_1_per_μm_eV": 4.29, "onset_above_band_gap_eV": 0.46, "onset_of_direct_absorption_at_10_per_μm_eV": 4.75, "direct_absorption_at_589_nm_per_μm": 0, "efficiency_of_an_ideal_solar_cell_0.5_μm_thick_by_direct_absorption_percent": 0.0}, "ground_state": {"method": "r²SCAN", "program": "our DFT code", "energy_above_hull_meV_per_atom": 0, "magnetic_order_without_4f_moments": "ferromagnetic", "kind_of_order_is_decided_in_this_method": false}, "notes_on_the_results": {"notes": ["Every transition is moved up by 1.60 eV, which makes the least direct gap 3.84 eV, as in HSE06. That is also its band gap, to within 0.02 eV.", "The transition across r²SCAN's least direct gap, at a point near k = (0.39, −0.03, 0.14), is forbidden or nearly so: its Kane energy 2|p|²/m is under 0.01 eV. No transition at that point up to 3.0 eV higher has a mean Kane energy of 1 eV.", "Direct absorption that is under 1 per μm, but can still matter in a thick piece, begins at the least direct gap of 3.84 eV.", "The polarisations' onsets lie close together: their spread, from where one reaches 1 per μm to where all do, is 0.07 eV.", "Up to 11 eV, the mean ε₂, smoothed by 0.1 eV, has peaks of 2.0 at 5.4 eV and 4.5 at 8.9 eV.", "In a magnet one shift for all transitions is crude, and those within an ion's own shell, which colour many such crystals, are missing. With Np, spin–orbit coupling could lower the edge by anything from almost nothing to about 1.2 eV, and no value from this spectrum is corrected for that. If p, d or f levels of Np form a band edge, spin–orbit coupling mixes them, which can brighten a weak or forbidden transition, though not one that parity forbids. The 4f electrons of Ho are held in the core, so every transition from or to them is missing, and the real crystal can absorb light below these onsets. r²SCAN misplaces the f levels of Np, so the transitions from or to them are unreliable.", "The remaining notes are on the crystal's structure and ground state.", "The magnetic order is undecided, since the lowest states are too close to rank with confidence.", "The ground state's band edges weren't searched for again with spin–orbit coupling, so its gap with that may be too wide."]}, "run_times": {"this_property": ["Our DFT code, HSE06 single point with band energies, 3 runs (19 atoms, 54 k-points, spin-polarised): from 3.3 min (bands at 1 k-point) to 6.6 min (bands at 3 k-points) on 16 vCPUs, summing to 16 min.", "Our DFT code, PBEsol+U single point, 2 runs (19 atoms, 3×3×3 k-mesh, spin-polarised): 15 s each on 4 vCPUs (Intel Xeon 6975P-C).", "Our DFT code, PBEsol+U search for the lowest filling of the orbitals (19 atoms, 3×3×3 k-mesh, spin-polarised, light settings): 6.9 min on 4 vCPUs (Intel Xeon Platinum 8259CL).", "Our DFT code, r²SCAN single point with independent-particle optics, 2 runs (19 atoms, 160 k-points, spin-polarised): 59 s (1 k-point for the optics, 70 empty bands) and 3.0 min (99 empty bands, k·p interpolation between the k-points) on 16 vCPUs.", "Together these used 5.8 vCPU-hours."]}}